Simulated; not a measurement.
{"formula": "Sr2Ag4InBi3", "space_group": "P-4m2", "property": "optical response and colour of a metal", "method": {"name": "r²SCAN+rVV10", "program": "dft", "known_error": "In our tests on 21 metals, its reflectance near 633 nm missed the measured one by 4 percentage points in the median, but by 19 to 28 in copper, TiN and AuAl₂, and in an earlier test by 38 in VN."}, "notes": ["The spectrum is that of independent particles, without local fields or spin–orbit coupling. The free electrons' damping isn't calculated, but taken as 0.1 eV. The transitions between bands are smeared by 0.1 eV, and their lifetimes, which would smooth peaks and dips, are left out.", "A reflectance is a flat surface's at normal incidence, and the colour is that of its mirror reflection in daylight. They and ε are means over polarisations. The film is free-standing and has that mean ε, and the sunlight is AM1.5G. The sphere is far smaller than the wavelength, and a value for a range is a mean over photon energy. The dip is the lowest clear local minimum from 390 to 750 nm, and its place is only rough.", "r²SCAN+rVV10 puts the filled d bands of Ag too high, so any transitions from them begin too low, in a true metal by some tenths of an eV.", "The lowest plasmon is taken as the first energy at which ε₁ rises through zero with an ε₂ under 2, or under 5 if that zero is sharp. The strongest peak of energy loss can lie far higher. Over 8 eV ε₁ often grazes zero, so the plasmon can be many eV wide, and another zero could have counted. Its energy hasn't been tested against measurement."], "values": {"unscreened_plasma_energy_of_free_electrons_eV": 3.49, "least_unscreened_plasma_energy_over_polarisations_eV": 1.64, "polarisation_of_plasmon_and_onset": "across c", "lowest_plasmon_eV": 11.19, "interband_onset_eV": null, "reflectance_percent": {"450 nm": 41, "550 nm": 41, "633 nm": 43, "650 nm": 44}, "permittivity_at_633_nm": {"ε1": 2.0, "ε2": 14}, "dip_in_reflectance": {"wavelength_nm": 460, "reflectance_percent": 40}, "interband_ε2": {"0.5 eV": 51, "0.75 eV": 25, "1 eV": 20, "1.25 eV": 16, "1.5 eV": 14, "2 eV": 13, "3 eV": 15, "5 eV": 5.2}, "colour_CIELAB": {"L*": 70, "a*": 2, "b*": 0, "C*": 2}, "sunlight_absorbed_by_an_opaque_piece_percent": 47, "daylight_through_a_10_nm_film_percent": 34, "width_of_hyperbolic_range_eV": 0.0, "absorption_of_a_small_sphere_in_water_um2_per_um3": {"400 to 700 nm": 17, "700 to 1350 nm": 8.6}, "mean_interband_ε2_from_800_to_2500_nm": 22}, "structure": {"cell": {"a": 4.655, "c": 12.403}, "sites": [["Sr", "2g", 0, 0.5, 0.2408], ["Ag", "1a", 0, 0, 0], ["Ag", "1b", 0.5, 0.5, 0], ["Ag", "2g", 0, 0.5, 0.6381], ["In", "1c", 0.5, 0.5, 0.5], ["Bi", "1d", 0, 0, 0.5], ["Bi", "2g", 0, 0.5, 0.8611]], "relaxed_in": "r²SCAN+rVV10", "starting_structure": "a calculated one from the Alexandria database"}, "ground_state": {"method": "r²SCAN+rVV10", "program": "dft", "energy_above_hull_meV_per_atom": 79, "magnetic_order": "none"}, "notes_on_the_results": {"notes": ["The free electrons' plasma energy is 3.49 eV (4.1 across c and 1.6 along c). The plasmon is given for light polarised across c, where the crystal conducts best. That polarisation's ε₁ first rises through zero at 1.89 eV, but with an ε₂ of 8.9 that is too damped to count as a plasmon. The lowest zero that is sharp, or has little loss, is the plasmon at 11.19 eV.", "Up to 8 eV, the mean ε₂ of the transitions between bands has a local peak of 15 at 3.1 eV. For light polarised across c, the ε₂ of the transitions between bands is already over 1 at 0.3 eV, the lowest energy that is looked at, so no onset is given. A clear window, in which it stays under 1 just above the plasmon, is looked for only where the plasmon lies under 5 eV.", "At 633 nm, by axis, ε is 0.70 + 8.7i across c and 4.7 + 23i along c. Depending on the polarisation, it reflects 38% across c and 53% along c, a contrast of 15 points.", "The absorption of a small sphere of it in water has no strong, clear peak between 0.5 and 5 eV, but rises to 101 μm² per μm³ by 5 eV. The sphere's plasmon needs ε₁ near −3.5 and a small ε₂.", "From 0.3 eV, the lowest energy that is looked at, to 1.89 eV, ε₁ is negative for one polarisation and positive for another, and that is the widest of several such stretches. But to count as hyperbolic it has to be larger in size than ε₂ in both, and no such range is 0.05 eV wide. Within that stretch it comes nearest at 0.92 eV, where ε is −24 + 21i across c and 21 + 22i along c."]}, "run_times": {"this_property": ["r²SCAN+rVV10 single point with independent-particle optics (10 atoms, 256 k-points, 128-point k-mesh for the optics, 162 bands, k·p interpolation between the k-points): 2.8 min on 4 vCPUs (AMD EPYC)."]}}